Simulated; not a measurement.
{"formula": "CsAgTeF6", "space_group": "P1", "property": "electric field gradients and quadrupole couplings", "method": {"name": "r²SCAN", "program": "dft", "known_error": "In our tests on 74 crystals, 83 quadrupole couplings of various elements lay typically 10% from the measured ones, and within 25% four times in five, though small ones can be far off."}, "notes": ["The gradients are for atoms at rest. Vzz is the tensor's principal value of largest size. A coupling is the size of eQVzz/h, for the isotope's tabulated quadrupole moment Q (Stone, IAEA, INDC(NDS)-0833, 2021). A site's number counts its element's sites in the structure's order.", "Spin–orbit coupling is left out, which can move the gradients at and beside Te. In our tests it moved some heavy elements' by next to nothing, and Bi's in Bi₂Se₃ by over half.", "The remaining notes are on the crystal's structure and ground state.", "r²SCAN puts Cu's and Ag's filled d levels too high, so such a compound's gap is typically 1 to 2 eV too narrow, and can close."], "caution": "Some of these results are doubtful; see the notes after them.", "values": {"sites": {"Cs": {"Vzz_1e21_V_per_m2": 5.51, "asymmetry": 0.37, "Vzz_axis": "at 81° to its shortest bond (to F)", "isotope": "133Cs", "quadrupole_coupling_size_MHz": 0.457, "highest_NQR_line_MHz": 0.097}, "Ag": {"Vzz_1e21_V_per_m2": -12.7, "asymmetry": 0.91}, "Te": {"Vzz_1e21_V_per_m2": -33.9, "asymmetry": 0.16}, "F1": {"Vzz_1e21_V_per_m2": 10.6, "asymmetry": 0.36}, "F2": {"Vzz_1e21_V_per_m2": 10.9, "asymmetry": 0.3}, "F3": {"Vzz_1e21_V_per_m2": 7.33, "asymmetry": 0.36}, "F4": {"Vzz_1e21_V_per_m2": 17.4, "asymmetry": 0.06}, "F5": {"Vzz_1e21_V_per_m2": 12.3, "asymmetry": 0.49}, "F6": {"Vzz_1e21_V_per_m2": 13.4, "asymmetry": 0.16}}}, "structure": {"cell": {"a": 4.668, "b": 6.306, "c": 6.503, "alpha": 113.01, "beta": 91.71, "gamma": 89.64}, "sites": [["Cs", "1a", 0, 0, 0], ["Ag", "1a", 0.5862, 0.3156, 0.6798], ["Te", "1a", 0.5813, 0.6648, 0.3588], ["F", "1a", 0.4705, 0.3302, 0.2806], ["F", "1a", 0.4825, 0.6585, 0.0487], ["F", "1a", 0.4653, 1.0056, 0.7197], ["F", "1a", 0.9037, 0.51, 0.1929], ["F", "1a", 0.8054, 0.6008, 0.5979], ["F", "1a", 0.8487, 0.9233, 0.4086]], "relaxed_in": "r²SCAN", "starting_structure": "a calculated one from the Alexandria database"}, "ground_state": {"method": "r²SCAN", "program": "dft", "energy_above_hull_meV_per_atom": 82, "magnetic_order": "none"}, "notes_on_the_results": {"notes": ["Where the asymmetry is near 1, Vzz's sign and axis say little.", "The remaining notes are on the crystal's structure and ground state.", "The crystal's relaxation moved far from the starting structure."]}, "run_times": {"this_property": ["r²SCAN single point with electric field gradients (9 atoms, 240 k-points): 15 s on 16 vCPUs (Intel Xeon)."]}}